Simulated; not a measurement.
{"property": "formation energy and charge levels of a defect in a 2D semiconductor or insulator", "host": "monolayer HfSe₂ (1T)", "formula": "HfSe2", "defect": "a vacancy on a site of Hf beside a vacancy on a site of Se", "symbol": "v_Hf–v_Se", "series": ["Atoms on a site of Hf, beside a vacancy on a site of Se, in monolayer HfSe₂, with what is put in changing", "Monolayers with a vacancy on the site of a cation beside a vacancy on the site of an anion, with the host changing"], "method": "Plane-wave PAW DFT in our DFT code, on a free-standing monolayer that repeats only in its plane, with no symmetry and no vibrations. r²SCAN+rVV10 made 69 rough relaxations in a cell of 36 sites at one k-point, from different sites, remade bonds, random moves and net spins, and from the lowest neutral shapes among 120 relaxations in a learned potential. The search had no starts from the learned potential PET-MAD. In 3,051 other cases its starts gave a neutral form over 0.1 eV (4% of a typical gap) below the other first starts' in 1.0%, and such a form of another defect in 2.4%. That test covered only neutral states. r²SCAN+rVV10 relaxed the lowest few at each charge in the main cell of 108 sites at Γ, and HSE06, which has no dispersion here, relaxed the lowest few of those, and each charge's shape at the next. r²SCAN+rVV10 also tried HSE06's lowest. rev-vdW-DF2 relaxed only r²SCAN+rVV10's lowest, or failing that HSE06's. Each of these three functionals has its own lattice, which is held. Forces were brought under 0.025 eV/Å. The charges from −2 to +2 were tried. The screened hybrid is a single point on HSE06's structure. It is r²SCAN with a share of exact exchange that follows the sheet's calculated screening, from 8% at short range to 100% at long range. Spin–orbit coupling is only in the values that name it, which are single points with any moment along the normal. Each listed charge's lowest state in the main cell was tested by our DFT code's search for lower electronic states. A charged cell is corrected to a lone defect by our own form of the dielectric-slab correction (after Komsa and others, Phys. Rev. X 4, 031044), with r²SCAN+rVV10's static polarisabilities and the far atoms' potentials.", "lab_check_and_known_error": "This kind missed its lab check for levels, sites and ionisation energies, and passed it for the type of doping. The levels were measured by tunnelling in Mo and W dichalcogenides on substrates, while these sheets are free, and are themselves uncertain by 0.1 to 0.35 eV. With spin–orbit shifts added, HSE06's one-electron levels missed 21 measured depths by 0.30 eV on average (14% of the gap, against a mark of 10%), mostly by being shallower, and ordered 87% of clearly different pairs rightly. Its charge transition levels missed 12 by 0.29 eV (15%), the screened hybrid's by 0.27 (14%), and both ordered only 55% rightly. HSE06 had the measured type of doping in 24 of 26 cases, and the site, shape or spin in 10 of 14, some of them measured on thicker crystals, and two hosts' ionisation energies missed by 3% on average. Before doubtful measurements were set aside those were 25 of 29, 10 of 15 and, for three hosts, 6%. No formation energy was checked against a measurement. In r²SCAN+rVV10, and mostly in Mo and W dichalcogenides, a cell about twice as large moved formation energies and levels by 0.02 eV on average (under 1% of the mean energy or gap), though a shallow carrier's can move by 0.2. In that functional VASP repeated 49 formation energies to 0.02 eV on average (0.7% of their mean size), and 99 levels to under 0.01 eV (0.3% of the gap). In 59 cases from across this kind, a search with three times the starts found an HSE06 state that was over 0.1 eV lower (4% of a typical gap) at 10 of 195 charges, by up to 0.85 eV, though at none in a Mo or W dichalcogenide.", "definitions": "A defect counts as named while its guests stay near their sites and no other atom leaves its own by most of a bond. Other defects of the same atoms, such as swaps, weren't searched in full. Charge transition levels are thermodynamic, between the lowest shapes and spins found at each charge, and include the weakly screened energy of charging a sheet in vacuum. Of the band gaps, only the screened hybrid's and G₀W₀'s have that energy too, so a level just beyond another method's edge (a negative depth) can be inside a free sheet's gap. The screened hybrid's depths can be a few tenths of an eV too large, as its gap is mostly wider than G₀W₀'s and lacks spin–orbit coupling. A substrate or a dielectric would narrow the gap, and make donors and acceptors shallower. A carrier spreads over the cell if its mean weight on the outer half of the atoms is over 60% of that on all. A charge that is only such a carrier isn't counted, and a method that doesn't hold a charge has no value for its levels. A defect that is positive at mid-gap acts as a donor, and one that is negative as an acceptor, while a neutral one may still be a deep trap. There two charges are given where a level lies within 0.1 eV, and a neutral defect's spread carrier counts as given up. The screening length is 2π times the in-plane polarisability. One-electron levels are Kohn–Sham eigenvalues above that method's valence band, aligned by the far atoms with no charge correction. They're among the ten bands on either side of the last filled one, less those that spread over the cell. Without spin or spin–orbit coupling each holds two electrons. HSE06's solid reservoirs have r²SCAN+rVV10's cells, which are scaled to its own minimum unless they hold layers, chains or molecules. In a limit that is rich in one of the host's elements, the monolayer sets the other's, and no further compound is considered. A method in which the monolayer is unstable against its elements has no such limits. Heights count from the bent sheet, and nearest atoms are in Å from the defect's middle, with z along the normal. Moments are Hirshfeld's. A small v is a vacancy.", "notes": ["In HSE06 the charge +2 is stable over less than 0.15 eV, which is within the method's error."], "host_values": {"lattice_constants_Å": {"HSE06": [3.771], "r²SCAN+rVV10": [3.755], "rev-vdW-DF2": [3.75]}, "bonds_in_HSE06_Å": {"Hf–Se": [2.68]}, "band_gap_eV": {"HSE06": 1.36, "screened hybrid": 2.06, "r²SCAN+rVV10": 0.95, "rev-vdW-DF2": 0.57, "r²SCAN+rVV10 with spin–orbit coupling": 0.78, "G₀W₀ from r²SCAN, on HSE06's structure": 2.03}, "valence_band_from_the_vacuum_eV": {"HSE06": -6.14, "screened hybrid": -6.49, "r²SCAN+rVV10": -5.9, "rev-vdW-DF2": -5.69, "r²SCAN+rVV10 with spin–orbit coupling": -5.71}, "static_screening_length_in_r²SCAN+rVV10_Å": 133.8, "formation_energy_eV_per_formula_unit": {"HSE06": -4.65, "r²SCAN+rVV10": -4.4, "rev-vdW-DF2": -3.82}}, "formation_energy_when_neutral_eV": {"caution": "Some of these results are doubtful; see the notes after them.", "from hcp Hf and solid Se (P3_121)": {"HSE06": 7.35, "r²SCAN+rVV10": 7.47, "rev-vdW-DF2": 6.55}, "Hf-rich": {"HSE06": 5.02, "r²SCAN+rVV10": 5.27, "rev-vdW-DF2": 4.64}, "Se-rich": {"HSE06": 2.7, "r²SCAN+rVV10": 3.07, "rev-vdW-DF2": 2.72}, "notes_on_the_results": {"caution": ["The defect overlaps its images, so this value depends on the cell's size. In r²SCAN+rVV10 it moves by +0.20 eV from Γ to the zone's boundary."]}}, "energy_to_part_it_into_its_two_neutral_defects_eV": {"HSE06": 2.75, "r²SCAN+rVV10": 2.62, "rev-vdW-DF2": 2.05}, "charge_with_the_Fermi_level_at_mid_gap": {"HSE06": "0", "screened hybrid": "0", "r²SCAN+rVV10": "0", "rev-vdW-DF2": "0"}, "charges_stable_within_the_gap": {"HSE06": [2, 0, -2], "screened hybrid": [2, 0, -2]}, "charge_transition_levels": [{"transition": "(+2/+1)", "from_the_vacuum_eV": {"HSE06": -5.83, "screened hybrid": -5.99}, "above_the_valence_band_eV": {"HSE06": 0.3, "screened hybrid": 0.5}, "below_the_conduction_band_eV": {"HSE06": 1.06, "screened hybrid": 1.55}, "notes_on_the_results": {"caution": ["In HSE06 the charge +1 is never the lowest (negative U)."]}}, {"transition": "(+1/0)", "from_the_vacuum_eV": {"HSE06": -6.24, "screened hybrid": -6.29}, "above_the_valence_band_eV": {"HSE06": -0.1, "screened hybrid": 0.21}, "below_the_conduction_band_eV": {"HSE06": 1.46, "screened hybrid": 1.85}, "notes_on_the_results": {"caution": ["In HSE06 the charge +1 is never the lowest (negative U)."]}}, {"transition": "(0/-1)", "caution": "Some of these results are doubtful; see the notes after them.", "from_the_vacuum_eV": {"HSE06": -4.9, "screened hybrid": -5.07, "r²SCAN+rVV10": -5.08, "rev-vdW-DF2": -5.12, "r²SCAN+rVV10 with spin–orbit coupling": -5.08}, "above_the_valence_band_eV": {"HSE06": 1.23, "screened hybrid": 1.42, "r²SCAN+rVV10": 0.82, "rev-vdW-DF2": 0.58, "r²SCAN+rVV10 with spin–orbit coupling": 0.63}, "below_the_conduction_band_eV": {"HSE06": 0.13, "screened hybrid": 0.63, "r²SCAN+rVV10": 0.13, "rev-vdW-DF2": -0.01, "r²SCAN+rVV10 with spin–orbit coupling": 0.15}, "notes_on_the_results": {"caution": ["In rev-vdW-DF2 a carrier spreads over the cell, unlike in HSE06. In HSE06 the charge -1 is never the lowest (negative U)."]}}, {"transition": "(-1/-2)", "caution": "Some of these results are doubtful; see the notes after them.", "from_the_vacuum_eV": {"HSE06": -5.28, "screened hybrid": -5.34, "r²SCAN+rVV10": -5.28, "rev-vdW-DF2": -5.23, "r²SCAN+rVV10 with spin–orbit coupling": -5.26}, "above_the_valence_band_eV": {"HSE06": 0.86, "screened hybrid": 1.15, "r²SCAN+rVV10": 0.62, "rev-vdW-DF2": 0.46, "r²SCAN+rVV10 with spin–orbit coupling": 0.45}, "below_the_conduction_band_eV": {"HSE06": 0.5, "screened hybrid": 0.9, "r²SCAN+rVV10": 0.33, "rev-vdW-DF2": 0.11, "r²SCAN+rVV10 with spin–orbit coupling": 0.33}, "notes_on_the_results": {"caution": ["In rev-vdW-DF2 a carrier spreads over the cell, unlike in HSE06. In HSE06 the charge -1 is never the lowest (negative U)."]}}, {"transition": "(+2/0)", "from_the_vacuum_eV": {"HSE06": -6.04, "screened hybrid": -6.14, "r²SCAN+rVV10": -6.1, "rev-vdW-DF2": -6.04, "r²SCAN+rVV10 with spin–orbit coupling": -6.09}, "above_the_valence_band_eV": {"HSE06": 0.1, "screened hybrid": 0.35, "r²SCAN+rVV10": -0.2, "rev-vdW-DF2": -0.35, "r²SCAN+rVV10 with spin–orbit coupling": -0.38}, "below_the_conduction_band_eV": {"HSE06": 1.26, "screened hybrid": 1.7, "r²SCAN+rVV10": 1.15, "rev-vdW-DF2": 0.92, "r²SCAN+rVV10 with spin–orbit coupling": 1.16}}, {"transition": "(0/-2)", "from_the_vacuum_eV": {"HSE06": -5.09, "screened hybrid": -5.2, "r²SCAN+rVV10": -5.18, "rev-vdW-DF2": -5.17, "r²SCAN+rVV10 with spin–orbit coupling": -5.17}, "above_the_valence_band_eV": {"HSE06": 1.05, "screened hybrid": 1.29, "r²SCAN+rVV10": 0.72, "rev-vdW-DF2": 0.52, "r²SCAN+rVV10 with spin–orbit coupling": 0.54}, "below_the_conduction_band_eV": {"HSE06": 0.31, "screened hybrid": 0.77, "r²SCAN+rVV10": 0.23, "rev-vdW-DF2": 0.05, "r²SCAN+rVV10 with spin–orbit coupling": 0.24}}], "agreement_of_the_methods": "HSE06, r²SCAN+rVV10 and rev-vdW-DF2 agree on the sign of the formation energy from the elements, and span 0.92 eV, or 12% of the largest. HSE06, screened hybrid, r²SCAN+rVV10 and rev-vdW-DF2 agree on its charge at mid-gap. From the vacuum, the 2 functionals' (+2/+1) levels span 0.16 eV, or 12% of HSE06's gap. From the vacuum, the 2 functionals' (+1/0) levels span 0.05 eV, or 4% of HSE06's gap. From the vacuum, the 4 functionals' (0/-1) levels span 0.22 eV, or 16% of HSE06's gap. From the vacuum, the 4 functionals' (-1/-2) levels span 0.11 eV, or 8% of HSE06's gap. From the vacuum, the 4 functionals' (+2/0) levels span 0.10 eV, or 7% of HSE06's gap. From the vacuum, the 4 functionals' (0/-2) levels span 0.11 eV, or 8% of HSE06's gap.", "states": [{"charge": 2, "method": "HSE06", "net_spin_μB": 0, "structure": "One Se lies 1.38 Å inwards and 0.55 Å sideways from a site of Se, with 1 Se at 2.40 Å and 2 Hf at 2.73 and 2.78 Å. A site of Hf is empty, and around it Se–Se is 2.40, 3.50, 3.67, 3.70 and 3.75 Å, against 3.77 and 3.80 Å in the perfect sheet. A site of Se is empty, and around it Hf–Hf is 4.47 Å, against 3.77 Å in the perfect sheet. Of the host's atoms, these have drawn together: Se–Se from 3.80 to 2.40 Å. The sheet bends by 0.5 Å across the cell.", "Bader_charges_e": ["Se -0.58"], "one_electron_levels_in_the_gap_eV": {"HSE06": [], "r²SCAN+rVV10 with spin–orbit coupling": []}, "charge_correction_eV": 1.74, "nearest_atoms": ["Se -0.58 -0.19 -0.19", "Se 2.33 -2.04 0.65", "Se 1.05 -2.88 -1.21", "Se -1.02 -1.73 1.60", "Hf -1.39 2.37 0.27", "Hf -3.20 -0.99 0.26", "Se 2.89 0.23 -2.22", "Hf 2.98 2.24 -0.68", "Se 0.55 3.06 -1.39", "Se -3.14 1.23 1.84", "Se -2.88 -3.05 -1.38", "Se 2.77 4.18 1.28", "Se 4.45 1.02 1.07", "Hf -1.02 -4.25 0.14", "Se -1.06 4.44 1.72", "Se -4.86 0.14 -1.39", "Se -3.06 3.29 -1.37", "Hf 4.56 -0.99 -0.73", "Hf 2.88 -4.51 -0.16"], "next_states_found": [{"higher_by_eV": {"HSE06": 0.14}, "net_spin_μB": 0, "structure": "One Se lies 0.31 Å along the normal and 0.94 Å sideways from a site of Hf, with 2 Se at 2.35 and 2.41 Å and 2 Hf at 3.00 and 3.40 Å. From it, that site's other neighbours are 2 Se at 3.26 and 3.58 Å. A site of Se is empty, and around it Hf–Hf is 4.37 Å, against 3.77 Å in the perfect sheet. A site of Se is empty, and around it Hf–Hf is 4.33 Å, against 3.77 Å in the perfect sheet. The sheet bends by 0.3 Å across the cell."}]}, {"charge": 1, "method": "HSE06", "net_spin_μB": 1, "structure": "A site of Hf is empty, and around it Se–Se is 2.39, 3.42, 3.63, 3.65, 3.73, 3.76 (×2) and 3.89 Å, against 3.77 and 3.80 Å in the perfect sheet. A site of Se is empty, and around it Hf–Hf is 4.34 Å, against 3.77 Å in the perfect sheet. The two sites are 2.68 Å apart. Of the host's atoms, these have drawn together: Se–Se from 3.80 to 2.39 Å. The sheet bends by 0.4 Å across the cell.", "largest_moments_μB": ["Se 0.63", "Se 0.08", "Se 0.06"], "one_electron_levels_in_the_gap_eV": {"HSE06": ["0.53: down, empty, 87% on Se, 13% on Hf"]}, "charge_correction_eV": 0.43, "nearest_atoms": ["Se 1.42 -2.06 0.83", "Se 0.15 -2.87 -1.02", "Se -1.74 -0.03 -1.33", "Se -2.11 -2.20 1.74", "Hf -2.17 2.28 -0.36", "Se 2.05 0.13 -2.16", "Hf 2.15 2.24 -0.76", "Se 3.59 1.05 1.10", "Se 1.90 4.14 1.19", "Se -1.86 4.26 1.37", "Hf -3.71 -1.01 -0.04", "Hf 3.69 -1.02 -0.60", "Se -3.74 1.21 1.48", "Hf -1.90 -4.36 0.18", "Se -0.10 3.22 -1.76", "Hf 1.99 -4.54 -0.03"]}, {"charge": 0, "method": "HSE06", "net_spin_μB": 0, "structure": "A site of Hf is empty, and around it Se–Se is 2.39, 3.54, 3.68, 3.72, 3.77, 3.79, 3.95 and 3.99 Å, against 3.77 and 3.80 Å in the perfect sheet. A site of Se is empty, and around it Hf–Hf is 4.34 Å, against 3.77 Å in the perfect sheet. The two sites are 2.68 Å apart. Of the host's atoms, these have drawn together: Se–Se from 3.80 to 2.39 Å. The sheet bends by 0.5 Å across the cell.", "one_electron_levels_in_the_gap_eV": {"HSE06": [], "r²SCAN+rVV10 with spin–orbit coupling": []}, "nearest_atoms": ["Se 1.42 -2.03 0.74", "Se 0.14 -2.92 -1.06", "Se -1.85 -0.01 -1.38", "Se -2.07 -2.19 1.91", "Hf -2.17 2.24 -0.36", "Se 2.05 0.13 -2.22", "Hf 2.15 2.23 -0.80", "Se 1.91 4.13 1.16", "Se 3.59 1.04 1.04", "Hf -3.62 -1.05 0.19", "Hf -1.88 -4.22 0.44", "Se -1.85 4.27 1.38", "Se -3.72 1.26 1.56", "Hf 3.69 -1.04 -0.66", "Se -0.11 3.22 -1.77", "Hf 1.98 -4.52 -0.03"], "next_states_found": [{"higher_by_eV": {"HSE06": 0.16}, "net_spin_μB": 0, "structure": "One Se lies 1.15 Å inwards and 0.61 Å sideways from a site of Se, with 1 Se at 2.39 Å and 2 Hf at 2.76 and 2.78 Å. A site of Hf is empty, and around it Se–Se is 3.76, 3.88, 3.93, 3.95 and 4.04 Å, against 3.77 and 3.80 Å in the perfect sheet. A site of Se is empty, and around it Hf–Hf is 4.39 Å, against 3.77 Å in the perfect sheet. The sheet bends by 0.2 Å across the cell."}, {"higher_by_eV": {"HSE06": 0.89}, "net_spin_μB": 2, "structure": "A site of Hf is empty, and around it Se–Se is 3.42 (×2), 3.66 (×2), 3.77 and 3.82 (×3) Å, against 3.77 and 3.80 Å in the perfect sheet. A site of Se is empty, and around it Hf–Hf is 4.34 Å, against 3.77 Å in the perfect sheet. The two sites are 2.68 Å apart. The sheet bends by 0.2 Å across the cell."}]}, {"charge": -1, "method": "HSE06", "net_spin_μB": 1, "structure": "A site of Hf is empty, and around it Se–Se is 3.42, 3.75, 3.83 (×2), 3.85 (×2), 3.88 and 3.96 Å, against 3.77 and 3.80 Å in the perfect sheet. A site of Se is empty, and around it Hf–Hf is 4.33 Å, against 3.77 Å in the perfect sheet. The two sites are 2.68 Å apart. The sheet bends by 0.3 Å across the cell.", "largest_moments_μB": ["Se 0.53", "Se 0.34"], "one_electron_levels_in_the_gap_eV": {"HSE06": ["0.89: down, empty, 86% on Se, 14% on Hf"], "r²SCAN+rVV10 with spin–orbit coupling": ["0.16: empty"]}, "charge_correction_eV": 0.46, "nearest_atoms": ["Se 1.79 -2.07 1.22", "Se -1.85 -0.02 -1.50", "Se -0.02 -3.30 -1.41", "Se -2.00 -2.19 1.72", "Se 1.98 0.08 -1.93", "Hf -2.16 2.22 -0.43", "Hf 2.17 2.23 -0.65", "Hf -3.62 -1.08 0.06", "Se 1.91 4.18 1.25", "Se -1.86 4.23 1.35", "Hf 3.64 -1.06 -0.36", "Hf -1.87 -4.24 0.27", "Se 3.67 1.14 1.21", "Se -3.71 1.22 1.47", "Hf 1.88 -4.31 0.02", "Se -0.05 3.22 -1.74"]}, {"charge": -2, "method": "HSE06", "net_spin_μB": 0, "structure": "A site of Hf is empty, and around it Se–Se is 3.83, 3.91 (×2), 3.94 (×4) and 3.97 Å, against 3.77 and 3.80 Å in the perfect sheet. A site of Se is empty, and around it Hf–Hf is 4.32 Å, against 3.77 Å in the perfect sheet. The two sites are 2.68 Å apart. The sheet bends by 0.2 Å across the cell.", "one_electron_levels_in_the_gap_eV": {"HSE06": ["0.02: filled, 89% on Se, 11% on Hf"], "r²SCAN+rVV10 with spin–orbit coupling": []}, "charge_correction_eV": 1.84, "nearest_atoms": ["Se 1.99 -2.20 1.55", "Se -1.99 -2.20 1.56", "Se -1.91 0.03 -1.66", "Se 1.92 0.03 -1.66", "Se 0.00 -3.42 -1.62", "Hf -2.16 2.21 -0.49", "Hf 2.16 2.21 -0.49", "Hf 3.60 -1.09 -0.05", "Hf -3.60 -1.09 -0.04", "Hf 1.80 -4.21 -0.01", "Hf -1.80 -4.21 -0.01", "Se -1.89 4.21 1.36", "Se 1.89 4.21 1.36", "Se 3.71 1.19 1.39", "Se -3.71 1.19 1.39", "Se 0.00 3.22 -1.68"]}], "run_times": ["r²SCAN+rVV10 single point in our DFT code (36 atoms): 17 s on 4 vCPUs (AMD EPYC).", "r²SCAN+rVV10 rough relaxations of the search, up to eight in turn, in our DFT code, 16 runs (34 atoms): 84 to 1,356 s each on 4 vCPUs (AMD EPYC 9755).", "relaxations with a learned potential, and not DFT (34 atoms): 6 s on one shared H100.", "r²SCAN+rVV10 single point in our DFT code, 6 runs (106 to 108 atoms): 53 to 168 s each on 16 vCPUs (AMD EPYC, AMD EPYC 9755, Intel Xeon 6975P-C).", "r²SCAN+rVV10 relaxation in our DFT code, 7 runs (106 atoms): 177 to 652 s each on 16 vCPUs (AMD EPYC 9755, Intel Xeon 6975P-C).", "HSE06 single point in our DFT code (108 atoms): 14 s on one H200.", "HSE06 relaxation in our DFT code, 11 runs (106 atoms): 13 to 53 s each on one H100.", "HSE06 search for a lower electronic state in our DFT code, 5 runs (106 atoms): 44 to 58 s each on one H100.", "r²SCAN+rVV10 search for a lower electronic state in our DFT code, 4 runs (106 atoms): 311 to 509 s each on 16 vCPUs (AMD EPYC, AMD EPYC 9755).", "screened hybrid single point in our DFT code (108 atoms): 35 s on one H200.", "screened hybrid single point with a search for a lower electronic state in our DFT code, 5 runs (106 atoms): 57 to 130 s each on one H100.", "rev-vdW-DF2 single point in our DFT code (108 atoms): 38 s on 16 vCPUs (AMD EPYC).", "rev-vdW-DF2 relaxation with a search for a lower electronic state in our DFT code, 5 runs (106 atoms): 131 to 652 s each on 16 vCPUs (AMD EPYC 9755).", "r²SCAN+rVV10 spin–orbit single point in our DFT code (108 atoms): 21 s on one H100.", "r²SCAN+rVV10 spin–orbit single point with a search for a lower electronic state in our DFT code, 4 runs (106 atoms): 25 to 43 s each on one H100."]}